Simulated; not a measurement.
{"formula": "CuAs3O8", "space_group": "C2/m", "property": "Seebeck coefficient against doping and temperature", "of": {"carriers": "holes"}, "method": {"name": "Boltzmann equation at a constant relaxation time, on r²SCAN's bands with spin–orbit coupling", "program": "The DFT code and BoltzTraP2 26.3.1", "known_error": "In our tests on six undoped semimetals at 300 K, it had the wrong sign in four, and missed the measured coefficients by 9 to 177 μV/K. In later tests with the DFT code on ScAs and WSi₂, whose bands overlap by over 1 eV, it had the right signs, and missed their small coefficients by up to 7 μV/K. In our tests on 18 doped crystals with gaps under 1 eV in r²SCAN, it missed 76 measured coefficients by 24 μV/K in the median, and nine in ten by under 100."}, "notes": ["BoltzTraP2 interpolated the bands from 282 k-points that symmetry leaves distinct, and misses further points near the edges by about 1 meV.", "The undoped values hang on the gap, and the coefficient above all on the assumption that electrons and holes have the same relaxation time.", "Each mass is that of one parabolic band with as many holes and the same conductivity or Seebeck coefficient. Those are of the holes alone, and count the undoped crystal's own among them.", "The values without an axis are for grains of all orientations side by side. In so low a symmetry the axes are the conductivity's principal ones, which are found anew at each doping and temperature.", "While one sign of carrier conducts, the coefficient depends on how the relaxation time changes with energy, and not on its length. The second set of values has scattering in proportion to the density of states, which in doped crystals missed measurements by more, nearly always falling short, and sometimes had the wrong sign.", "Doping only moves the Fermi level in the static crystal's bands, which is crude at 10²¹ per cm³. Phonon drag and polarons are left out, and whether the crystal can be so doped or so heated isn't calculated.", "The remaining notes are on the crystal's structure and ground state.", "r²SCAN binds monovalent Cu in oxides too weakly against divalent Cu and the metal, by about 0.1 eV for each Cu atom in our test against measurement. So it makes Cu₂O unstable against CuO and Cu, though the real one is stable.", "r²SCAN puts Cu's and Ag's filled d levels too high, so such a compound's gap is typically 0.8 to 1.5 eV too narrow, and can close."], "caution": "Some of these results are doubtful; see the notes after them.", "values": {"net_doping_per_cm3": [1e+18, 1e+19, 1e+20, 1e+21], "seebeck_coefficient_microvolt_per_K": {"300 K": [-175, -148, 216, 187], "600 K": [-131, -130, -107, 130], "900 K": [-121, -120, -118, -18]}, "seebeck_coefficient_with_scattering_by_density_of_states_microvolt_per_K": {"300 K": [-235, -250, -280, 140], "600 K": [-165, -167, -187, -204], "900 K": [-136, -138, -147, -202]}, "seebeck_coefficient_by_axis_microvolt_per_K": {"best conducting": {"300 K": [-201, -182, 286, 177], "600 K": [-148, -147, -130, 162], "900 K": [-137, -137, -136, -45]}, "second": {"300 K": [-185, -111, 186, 200], "600 K": [-148, -147, -120, 121], "900 K": [-128, -128, -129, 55]}, "third": {"300 K": [-118, -134, 110, 189], "600 K": [-73, -70, -47, 78], "900 K": [-68, -67, -59, -66]}}, "conductivity_over_relaxation_time_1e18_per_ohm_m_s": {"300 K": [0.74, 0.63, 0.62, 4.6], "600 K": [4.8, 4.7, 3.9, 4.4], "900 K": [10, 10, 9.1, 6.3]}, "conductivity_over_relaxation_time_by_axis_1e18_per_ohm_m_s": {"best conducting": {"300 K": [0.99, 0.84, 0.82, 6.6], "600 K": [7.0, 6.8, 5.5, 5.4], "900 K": [15, 15, 14, 8.7]}, "second": {"300 K": [0.65, 0.56, 0.7, 5.0], "600 K": [4.2, 4.1, 3.3, 5.4], "900 K": [8.7, 8.6, 7.7, 6.0]}, "third": {"300 K": [0.56, 0.49, 0.34, 2.1], "600 K": [3.2, 3.2, 2.8, 2.3], "900 K": [6.1, 6.0, 5.7, 4.2]}}, "undoped_seebeck_coefficient_microvolt_per_K": {"300 K": -178, "600 K": -131, "900 K": -121}, "undoped_seebeck_coefficient_with_scattering_by_density_of_states_microvolt_per_K": {"300 K": -233, "600 K": -165, "900 K": -136}, "undoped_seebeck_coefficient_by_axis_microvolt_per_K": {"best conducting": {"300 K": -203, "600 K": -148, "900 K": -137}, "second": {"300 K": -190, "600 K": -148, "900 K": -128}, "third": {"300 K": -119, "600 K": -74, "900 K": -68}}, "undoped_conductivity_over_relaxation_time_1e18_per_ohm_m_s": {"300 K": 0.75, "600 K": 4.8, "900 K": 10}, "undoped_conductivity_over_relaxation_time_by_axis_1e18_per_ohm_m_s": {"best conducting": {"300 K": 1.0, "600 K": 7.0, "900 K": 16}, "second": {"300 K": 0.67, "600 K": 4.2, "900 K": 8.7}, "third": {"300 K": 0.57, "600 K": 3.2, "900 K": 6.1}}, "undoped_carriers_of_each_sign_per_cm3": {"300 K": 1.8e+19, "600 K": 1.2e+20, "900 K": 2.6e+20}, "fermi_level_below_the_valence_band_top_eV": {"300 K": [-0.11, -0.1, -0.06, 0.0], "600 K": [-0.16, -0.16, -0.13, -0.04], "900 K": [-0.21, -0.21, -0.19, -0.09]}, "conductivity_mass_in_electron_masses": {"300 K": [6.0, 6.0, 6.0, 6.2], "600 K": [7.5, 7.5, 7.5, 7.8], "900 K": [9.4, 9.4, 9.5, 9.9]}, "seebeck_mass_in_electron_masses": {"300 K": [9.7, 9.6, 9.6, 8.7], "600 K": [6.1, 6.1, 6.0, 5.6], "900 K": [4.3, 4.3, 4.3, 4.0]}, "highest_power_factor_over_relaxation_time_1e10_W_per_m_K2_s": {"300 K": 16, "600 K": 7.4}, "doping_at_that_power_factor_per_cm3": {"300 K": 1e+21, "600 K": 1e+21}, "seebeck_coefficient_at_that_power_factor_microvolt_per_K": {"300 K": 187, "600 K": 130}, "gap_of_these_bands_eV": 0.12}, "structure": {"cell": {"a": 8.058, "b": 5.256, "c": 7.549, "beta": 98.7}, "sites": [["Cu", "2a", 0, 0, 0], ["As", "2c", 0, 0, 0.5], ["As", "4i", 0.3257, 0, 0.2958], ["O", "4i", 0.2212, 0, 0.4775], ["O", "4i", 0.2253, 0, 0.0906], ["O", "8j", 0.0401, 0.2421, 0.6785]], "relaxed_in": "r²SCAN", "starting_structure": "a calculated one from the Open Quantum Materials Database"}, "ground_state": {"method": "r²SCAN", "program": "dft", "energy_above_hull_meV_per_atom": 100, "magnetic_order": "none"}, "notes_on_the_results": {"notes": ["The undoped crystal's own electrons and holes change the coefficient by 10 μV/K or more up to 10²⁰ per cm³ at 300 K, up to 10²¹ at 600 K and up to 10²¹ at 900 K, and the second set's often at heavier doping and lower temperature too. Those values, of which some even have their sign reversed, hang on the gap, and on giving electrons and holes the same relaxation time. r²SCAN usually makes a gap too narrow. HSE06 gives these bands a gap of 0.96 eV.", "The holes are so heavy that they may hop rather than move in bands, which the calculation assumes.", "The bands have a gap of 0.12 eV, against a gap of 0.14 eV without spin–orbit coupling. A narrow gap or an overlap can change much with the method, and these results with it.", "Within 0.3 eV of their top, the valence bands have maxima at the zone-boundary point k = (0.5, 0.5, −0.5) (one valley). Here k is in the reciprocal axes of the conventional cell. Valleys with a barrier of under 15 meV between them count as one.", "The highest power factor is sought among the dopings of 10¹⁷ to 10²¹ per cm³ that give the coefficient the carriers' own sign, and leave the Fermi level within 0.5 eV of the gap. At 300 and 600 K it is still rising at one of those limits. At 900 K there is no such doping.", "The remaining notes are on the crystal's structure and ground state.", "The crystal's relaxation moved far from the starting structure."]}, "run_times": {"this_property": ["r²SCAN+SOC single point with band energies, 3 runs (12 atoms, 120 k-points): from 33 s (bands at 96 k-points) to 46 s (bands at 78 k-points) on 16 vCPUs (Intel Xeon), summing to 2.0 min.", "BoltzTraP2, band interpolation and Boltzmann transport (12 atoms, 6 bands, 282 irreducible k-points): 5 s on 4 vCPUs (AMD EPYC).", "BoltzTraP2, band interpolation and search for valleys (12 atoms, 6 bands, 282 irreducible k-points): 4 s on 4 vCPUs (AMD EPYC).", "Together these used 32 vCPU-minutes."]}}